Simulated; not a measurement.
{"formula": "Pt5SnSi", "space_group": "P4/mmm", "property": "orbital make-up of the electronic states", "method": {"name": "r²SCAN, with Löwdin's projections of the states", "program": "our DFT code", "known_error": "In our tests on 61 crystals, our DFT code and VASP agreed within 0.05 eV on a centre and 1 point on a share nine times in ten, but another choice of orbitals often changes a share by 10 to 60% of itself, and typically moves a centre by 0.1 eV, or by 0.3 for an early metal's d and 0.7 for a metal's p."}, "notes": ["Our DFT code projects the states on free atoms' orbitals, made orthogonal by Löwdin's method, and our own script averages over energy, so counts and shares are approximate.", "A shell's centre is the mean energy of the middle 80% of its filled states, over all its element's atoms, and its marks are the means around their 10% and 90% points. Its count includes its share of the bonds, so a formally empty shell has one too.", "Energies are from the Fermi level, and states are counted down to −12 eV, or −17 for Sn 5s, Sn 5p and Si 3p. A shell may have gaps between its marks, so its centre is a mean and needn't be a level. Weight in a distant band can pull a mark far out, and the centre too.", "Densities of states are of both spins, and are converged to about 5%, except beside narrow peaks and in dips. Those at the Fermi level are averaged over about 0.1 eV, so beside a steep edge they take in its tail.", "The rest of the states lies in shells that aren't named, such as most elements' outer s, or in no orbital, as between the atoms. Most metals' empty p shells aren't projected on, so their neighbours' counts and shares take in part of that weight.", "These states are calculated without spin–orbit coupling, which would split Pt 5d and Sn 5p."], "values": {"filled_shells": {"Pt 5d": {"electrons_per_atom": 9.1, "centre_eV": -3.64, "lower_mark_eV": -6.2, "upper_mark_eV": -1.4}, "Sn 5s": {"electrons_per_atom": 1.4, "centre_eV": -8.38, "lower_mark_eV": -10.6, "upper_mark_eV": -1.3}, "Sn 5p": {"electrons_per_atom": 2.5, "centre_eV": -5.27, "lower_mark_eV": -7.8, "upper_mark_eV": -1.8}, "Si 3p": {"electrons_per_atom": 2.9, "centre_eV": -5.21, "lower_mark_eV": -7.6, "upper_mark_eV": -1.4}}, "states_at_the_fermi_level_per_eV_per_atom": 0.14, "mean_states_per_eV_per_atom_in_ranges_from_the_fermi_level": {"−1.5 to 0 eV": 0.56, "−0.3 to 0 eV": 0.14, "0 to 0.3 eV": 0.16, "0 to 1.5 eV": 0.34}, "shares_at_the_fermi_level_percent": {"Pt 5d": 70, "Sn 5p": 13, "Si 3p": 4, "Sn 5s": 4, "the rest": 10}, "states_at_the_fermi_level_per_eV_per_atom_of_its_element": {"Pt 5d": 0.14, "Sn 5s": 0.034, "Sn 5p": 0.13, "Si 3p": 0.036}}, "structure": {"cell": {"a": 3.978, "c": 7.042}, "sites": [["Pt", "1a", 0, 0, 0], ["Pt", "4i", 0, 0.5, 0.2956], ["Sn", "1c", 0.5, 0.5, 0], ["Si", "1b", 0, 0, 0.5]], "relaxed_in": "r²SCAN", "starting_structure": "a calculated one from the Materials Project"}, "ground_state": {"method": "r²SCAN", "program": "our DFT code", "energy_above_hull_meV_per_atom": 0, "magnetic_order": "none"}, "notes_on_the_results": {"notes": ["Within 1.5 eV of the Fermi level the density of states, per eV and atom and averaged over about 0.1 eV, is highest (1.11) at the lower end of that range. Within 1.5 eV of the Fermi level it is lowest (0.13) at −0.05 eV."]}, "run_times": {"this_property": ["Our DFT code, r²SCAN single point with density of states (7 atoms, 405 k-points, 2,890-point k-mesh for the density of states): 33 s on 4 vCPUs (AMD EPYC)."]}}